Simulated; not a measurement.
{"formula": "VPd6Tl", "space_group": "P4/mmm", "property": "plasma frequency and Fermi velocity", "method": {"name": "r²SCAN", "program": "The DFT code and BoltzTraP2 26.3.1", "known_error": "In our tests on 28 metals, its plasma frequencies missed the measured ones by 13% in the median and were mostly too high, most of all in the magnets Fe and FeSn, at 1.7 and 2.6 times the measured."}, "notes": ["BoltzTraP2 interpolated the bands from 3919 irreducible k-points. The sums over the Fermi surface are at 300 K, without spin–orbit coupling. The plasma frequency is Drude's, unscreened. All electrons are taken to have one mean free path λ, which isn't calculated. Correlations that make electrons heavier are left out.", "These are the figures of the magnetic order that is given, and can change much with that order.", "The remaining notes are on the crystal's structure and ground state.", "r²SCAN can give a metal moments that are too large, or that the real one lacks, and can choose the wrong order."], "structure": {"cell": {"a": 3.951, "c": 7.961}, "sites": [["V", "1a", 0, 0, 0], ["Pd", "1c", 0.5, 0.5, 0], ["Pd", "1d", 0.5, 0.5, 0.5], ["Pd", "4i", 0, 0.5, 0.2335], ["Tl", "1b", 0, 0, 0.5]], "relaxed_in": "r²SCAN", "starting_structure": "a calculated one from the Alexandria database"}, "values": {"plasma_frequency_eV": 3.2, "rms_fermi_velocity_1e5_m_per_s": 3.17, "resistivity_times_mean_free_path_1e-16_ohm_m2": 18.2, "lowest_plasma_frequency_eV": 1.71, "highest_plasma_frequency_eV": 3.72, "resistivity_times_mean_free_path_along_best_axis_1e-16_ohm_m2": 14.0, "resistivity_times_mean_free_path_along_worst_axis_1e-16_ohm_m2": 44.5}, "ground_state": {"method": "r²SCAN", "program": "dft", "energy_above_hull_meV_per_atom": 0, "magnetic_order": "antiferromagnetic"}, "notes_on_the_results": {"notes": ["The plasma frequency is 3.72 eV in the ab plane and 1.71 along c, with a root mean square of 3.20. On their own k-mesh, these sums have 0.61 states per eV and atom at the Fermi level.", "The resistivity times λ is 14.0 × 10⁻¹⁶ Ω m² in the ab plane and 44.5 along c, with a harmonic mean of 18.2."]}, "run_times": {"this_property": ["r²SCAN single point with band energies, 33 runs (16 atoms, 392 k-points, spin-polarised): from 28 s (bands at 38 k-points) to 2.9 min (bands at 302 k-points) on 16 vCPUs (Intel Xeon), summing to 47 min.", "BoltzTraP2, band interpolation and Boltzmann transport, 5 runs (16 atoms): from 7 s (24 bands, 38 irreducible k-points) to 29 s (24 bands, 1,391 irreducible k-points) on 4 vCPUs (AMD EPYC), summing to 61 s.", "BoltzTraP2, band interpolation and Boltzmann transport (16 atoms, 24 bands, 3,919 irreducible k-points): 87 s on 32 vCPUs (Intel Xeon).", "Together these used 13 vCPU-hours."]}}